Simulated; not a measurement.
{"formula": "CoHF3", "space_group": "P2_1/c", "property": "refractive index and optical absorption", "method": {"name": "r²SCAN+U+rVV10 by independent particles, moved to HSE06's gap, without excitons, local fields, phonons or spin–orbit coupling", "program": "dft", "known_error": "We have no test on magnets, and in our tests on 54 other crystals with direct gaps over 1.2 eV, it missed the refractive index measured below the gap by 3% on average."}, "notes": ["In a magnet one shift for all transitions is crude, and those within an ion's own shell, which colour many such crystals, are missing. Local fields would lower the index and the absorption most for light polarised perpendicular to its layers. In our tests on four layered semiconductors, that index less the one within the layers was 0.2 to 0.6 too high, so a large birefringence may be half the real one, and a small one many times too small or of the wrong sign.", "The onsets share the error of HSE06's gap. In our tests on 44 magnetic insulators of 3d metals, HSE06 missed the measured gap, mostly an edge of absorption, by 0.7 eV on average, and was usually too wide.", "The remaining notes are on the crystal's structure and ground state.", "In our tests on five chlorides and bromides, the gap in r²SCAN with a U was up to 1.5 eV too narrow. We have tested no fluoride, whose gap may be several eV too narrow.", "r²SCAN+U+rVV10 can choose the wrong magnetic order, or give one to a crystal that really has none."], "caution": "Some of these results are doubtful; see the notes after them.", "structure": {"cell": {"a": 5.465, "b": 5.2, "c": 7.283, "beta": 88.92}, "sites": [["Co", "4e", 0.1059, 0.2421, 0.4087], ["H", "4e", 0.4138, 0.7249, 0.102], ["F", "4e", 0.0671, 0.0815, 0.1595], ["F", "4e", 0.2285, 0.5828, 0.0338], ["F", "4e", 0.4573, 0.1607, 0.845]], "relaxed_in": "r²SCAN+U+rVV10 (U = 2.3 eV on Co)", "starting_structure": "a calculated one from the Alexandria database"}, "values": {"refractive_index_at_long_wavelengths": 1.47, "electronic_permittivity": 2.17, "refractive_index_at_589_nm": 1.48, "refractive_index_at_589_nm_by_polarisation": {"at 36° from c": 1.47, "along b": 1.49, "at 35° from a": 1.5}, "birefringence_at_long_wavelengths": 0.032, "birefringence_at_589_nm": 0.033, "abbe_number": 78, "onset_of_direct_absorption_at_1_per_μm_eV": 5.2, "onset_above_band_gap_eV": 0.12, "onset_of_direct_absorption_at_10_per_μm_eV": 7.62, "direct_absorption_at_589_nm_per_μm": 0, "efficiency_of_an_ideal_solar_cell_0.5_μm_thick_by_direct_absorption_percent": 0.0}, "ground_state": {"method": "r²SCAN+U+rVV10", "program": "dft", "energy_above_hull_meV_per_atom": 35, "magnetic_order": "antiferromagnetic"}, "notes_on_the_results": {"notes": ["Every transition is moved up by 1.20 eV, which makes the least direct gap 5.08 eV, as in HSE06. That is also its band gap.", "The transition across r²SCAN+U+rVV10's least direct gap is forbidden or nearly so: its Kane energy 2|p|²/m is under 0.01 eV. No transition at that point up to 3.0 eV higher has a mean Kane energy of 1 eV.", "Some polarisation reaches 1 per μm at 5.17 eV, but from 5.46 to 6.02 eV none does, and only at 6.12 eV do they all. The first polarisation lies along b and the last at 16° from a, 90° apart. In between, the strongest absorption falls back to 0.00 per μm, at 5.69 eV.", "Up to 12 eV, the mean ε₂, smoothed by 0.1 eV, has peaks of 0.51 at 7.8 eV and 1.6 at 10.1 eV.", "A weaker band lies below the main absorption, and the onset at 1 per μm may be either's."]}, "run_times": {"this_property": ["HSE06 single point with band energies (40 atoms, 18 k-points, bands at 6 k-points, spin-polarised): 78 s on 16 vCPUs (AMD EPYC).", "r²SCAN+U+rVV10 single point with independent-particle optics (40 atoms, 96 k-points, 48-point k-mesh for the optics, 295 bands, k·p interpolation between the k-points, spin-polarised): 4.2 min on 16 vCPUs (Intel Xeon).", "r²SCAN+U+rVV10 single point with independent-particle optics (40 atoms, 96 k-points, 1 k-point for the optics, 102 empty bands, spin-polarised): 2.5 min on 16 vCPUs (Intel Xeon).", "Together these used 2.1 vCPU-hours."]}}